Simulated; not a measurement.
{"formula": "ZnO", "space_group": "P4_2/mnm", "property": "spin–orbit splittings at the band edges", "method": {"name": "r²SCAN with spin–orbit coupling", "program": "dft", "known_error": "In our tests on 11 semiconductors with no atom heavier than tellurium, r²SCAN's split-off energies were typically 5% under the measured ones (in Carrier and Wei, arXiv:cond-mat/0403409), while its gaps are usually too narrow, and its spin splittings have had only one test against measurement (Sakano et al., arXiv:1205.3005)."}, "notes": ["The bands, and so the gap, were made self-consistent with spin–orbit coupling, with no atom moved.", "The crystal has an inversion, which with time reversal keeps every level twofold, so no band's spins are split.", "The remaining notes are on the crystal's structure and ground state.", "The gap of an oxide of Zn, Cd, In or tetravalent Sn in r²SCAN is often half the real one."], "caution": "The crystal's structure or ground state is in some doubt; see the notes after the results.", "structure": {"cell": {"a": 5.513, "c": 3.249}, "sites": [["Zn", "4f", 0.1817, 0.1817, 0], ["O", "4g", 0.1826, 0.8174, 0]], "relaxed_in": "r²SCAN", "starting_structure": "a calculated one from the Open Quantum Materials Database"}, "values": {"r²SCAN_gap_without_the_coupling_eV": 1.21, "r²SCAN_gap_with_the_coupling_eV": 1.2, "valence_top_at": "Γ", "conduction_bottom_at": "Γ", "valence_spin_splitting_meV": 0, "valence_spin_splitting_coefficient_α_eV_Å": 0, "conduction_spin_splitting_meV": 0, "conduction_spin_splitting_coefficient_α_eV_Å": 0}, "measured": ["Measured on ZnO (phase not stated): band gap 3.37 eV (intrinsic ZnO).", "Measured on ZnO (hexagonal): band gap 3.2 eV (300 K, direct)."], "ground_state": {"method": "r²SCAN", "program": "dft", "energy_above_hull_meV_per_atom": 33, "magnetic_order": "none"}, "notes_on_the_results": {"notes": ["Without the coupling, the valence edge at Γ has three levels within 203 meV. With it, the second pair of levels there lies 205 meV lower than the first, and the third 215 meV lower. The closest fit to one threefold level has a split-off energy of 16 meV. That doesn't count as a value, since unrelated levels can fit so small an energy by chance.", "Without the coupling, the conduction edge isn't a threefold level that lies clear of the other bands, so it gets no split-off energy.", "The remaining notes are on the crystal's structure and ground state.", "The crystal lies 33 meV per atom above another structure of this formula, a measured one (COD 2300450) in space group P6_3mc."]}, "run_times": {"this_property": ["r²SCAN+SOC single point with band energies (8 atoms, 80 k-points, with a search for the band edges over many further k-points): 5 s on 16 vCPUs (AMD EPYC)."]}}